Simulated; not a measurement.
{"formula": "K6Yb3P5S20", "space_group": "C2/c", "property": "a calculation that gave no result", "of": "relaxed structure and ground state", "method": {"name": "r²SCAN+D4", "program": "dft", "in_general": "The crystal is relaxed with density functional theory in a plane-wave PAW code, using r²SCAN+D4, with spin. That is r²SCAN, a meta-GGA functional, with the D4 correction for dispersion forces. DFT starts from a learned potential's guess (PET-MAD or PET-OMat) where that lies near the starting structure, and from the starting structure too where the guess goes far. A few collinear magnetic orders are tried wherever a moment survives, and the relaxation keeps the starting symmetry unless such an order lowers it. All this is at 0 K, for perfectly ordered crystals, without zero-point energy, spin–orbit coupling or a Hubbard U. D4 adds an attraction between pairs of atoms, whose strength goes by their elements, their numbers of neighbours and their estimated charges, and a term for triples. For many elements the pairs' strength can change abruptly with the number of neighbours, which put steps of up to 40 meV per atom in the energies of their measured crystals as we scaled the cells. Such steps turned up with Be, Na, Mg, K, Ca, Cr, Mn, Fe, Co, Ni, Rb, Sr, Tc, Ru, Pd, In, Sn, Cs, Ba, Eu, Re, Os, Tl and Pb, though seldom with some of them. Smaller ones, of up to about 7 meV per atom, also turned up with some of the other elements, most often Mo and W."}, "notes": ["Its times may leave out other runs that it had begun."], "structure": {"relaxed_in": null, "starting_structure": "a measured one from the Crystallography Open Database", "before_relaxation": {"space_group": "C2/c", "cell": {"a": 27.12, "b": 12.551, "c": 25.193, "beta": 118.94}, "sites": [["K", "8f", 0.0308, 0.1786, 0.0217], ["K", "8f", 0.0686, 0.2107, 0.2303], ["K", "8f", 0.0722, 0.2054, 0.732], ["K", "8f", 0.1682, 0.3326, 0.577], ["K", "8f", 0.1779, 0.4018, 0.3624], ["K", "8f", 0.2178, 0.2899, 0.0736], ["Yb", "8f", 0.0141, 0.4903, 0.8775], ["Yb", "8f", 0.125, 0.0062, 0.4374], ["Yb", "8f", 0.2327, 0.0302, 0.2434], ["P", "8f", 0.0674, 0.2624, 0.4078], ["P", "8f", 0.0831, 0.2621, 0.9056], ["P", "8f", 0.1267, 0.4623, 0.69], ["P", "8f", 0.1697, 0.0006, 0.5947], ["P", "8f", 0.1773, 0.0278, 0.3362], ["S", "8f", 0.021, 0.1267, 0.3848], ["S", "8f", 0.0341, 0.1338, 0.8969], ["S", "8f", 0.0454, 0.356, 0.4604], ["S", "8f", 0.0503, 0.3509, 0.332], ["S", "8f", 0.0505, 0.3483, 0.8263], ["S", "8f", 0.0679, 0.3733, 0.6204], ["S", "8f", 0.0821, 0.4445, 0.2177], ["S", "8f", 0.0863, 0.3658, 0.9706], ["S", "8f", 0.0935, 0.0479, 0.5278], ["S", "8f", 0.0951, 0.0302, 0.3158], ["S", "8f", 0.1503, 0.2248, 0.4515], ["S", "8f", 0.1599, 0.2024, 0.9277], ["S", "8f", 0.163, 0.1311, 0.1393], ["S", "8f", 0.1736, 0.4496, 0.1634], ["S", "8f", 0.1819, 0.3695, 0.7601], ["S", "8f", 0.1911, 0.1003, 0.7954], ["S", "8f", 0.1958, 0.1628, 0.3013], ["S", "8f", 0.2087, 0.1166, 0.6585], ["S", "8f", 0.2154, 0.0325, 0.0523], ["S", "8f", 0.2264, 0.0249, 0.4279]]}}, "notes_on_the_results": {"notes": ["It was stopped before it finished."]}, "run_times": {"this_calculation": ["The learned potential PET-MAD, first guess at the structure, which DFT may not use (136 atoms): 44 s on 4 vCPUs (AMD EPYC).", "r²SCAN+D4 single point, with its SCF unconverged, 59 runs (136 atoms, spin-polarised): from 29 min (3 k-points) to 4.7 h (12 k-points, light settings) on 16 vCPUs, summing to 137 h.", "r²SCAN+D4 single point, with its SCF unconverged, 2 runs (136 atoms, spin-polarised): 96 min (24 k-points) and 1.8 h (30 k-points) on 32 vCPUs (Intel Xeon).", "r²SCAN+D4 single point, 36 runs (136 atoms, spin-polarised): from 43 min (3 k-points) to 4.0 h (12 k-points, light settings) on 32 vCPUs, summing to 78 h.", "r²SCAN+D4 single point, 7 runs (136 atoms, 12 k-points, light settings): from 4.6 min to 2.2 h (spin-polarised) on 16 vCPUs, summing to 7.0 h.", "r²SCAN+D4 relaxation, with its SCF unconverged (136 atoms, 12 k-points, spin-polarised): 21 min on 32 vCPUs (AMD EPYC).", "r²SCAN+D4 relaxation, with its SCF unconverged (136 atoms, 3 k-points, spin-polarised): 19 min on 16 vCPUs (AMD EPYC).", "r²SCAN+D4 relaxation, 2 runs (136 atoms, spin-polarised): 4.3 h (3 k-points, 7 steps) and 19 h (12 k-points, 22 steps) on 32 vCPUs.", "r²SCAN+D4 single point, out of memory, 2 runs (136 atoms, spin-polarised): 6 s (24 k-points) and 6 s (30 k-points) on 32 vCPUs (Intel Xeon).", "Together these used 5676 vCPU-hours."]}}